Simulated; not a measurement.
{"formula": "Sc3P2Se", "space_group": "I4/mmm", "property": "electric field gradients and quadrupole couplings", "method": {"name": "r²SCAN", "program": "dft", "known_error": "In our tests on 74 crystals, 83 quadrupole couplings of various elements lay typically 10% from the measured ones, and within 25% four times in five, though small ones can be far off."}, "notes": ["The gradients are for atoms at rest. Vzz is the tensor's principal value of largest size. A coupling is the size of eQVzz/h, for the isotope's tabulated quadrupole moment Q (Stone, IAEA, INDC(NDS)-0833, 2021). A site's number counts its element's sites in the structure's order."], "caution": "Some of these results are doubtful; see the notes after them.", "structure": {"cell": {"a": 3.791, "c": 16.073}, "sites": [["Sc", "2a", 0, 0, 0], ["Sc", "4e", 0, 0, 0.3274], ["P", "4e", 0, 0, 0.1646], ["Se", "2b", 0, 0, 0.5]], "relaxed_in": "r²SCAN", "starting_structure": "a calculated one from the Alexandria database"}, "values": {"sites": {"Sc1": {"Vzz_1e21_V_per_m2": -2.6, "asymmetry": 0.0, "Vzz_axis": "along c (towards a neighbouring P)", "isotope": "45Sc", "quadrupole_coupling_size_MHz": 13.8, "highest_NQR_line_MHz": 2.97}, "Sc2": {"Vzz_1e21_V_per_m2": 1.12, "asymmetry": 0.0, "Vzz_axis": "along c (along its bonds to P and Se)", "isotope": "45Sc", "quadrupole_coupling_size_MHz": 5.94, "highest_NQR_line_MHz": 1.27}, "P": {"Vzz_1e21_V_per_m2": -0.52, "asymmetry": 0.0}, "Se": {"Vzz_1e21_V_per_m2": null}}}, "ground_state": {"method": "r²SCAN", "program": "dft", "energy_above_hull_meV_per_atom": 36, "magnetic_order": "none"}, "notes_on_the_results": {"notes": ["In 10²¹ V/m², Vzz comes out as +0.1 (asymmetry 0.00) at Se. That isn't given as a value, since it changes much with the k-points.", "At P, a coarser mesh of k-points may change the gradient by up to a quarter, or by 0.04 × 10²¹ V/m² where it is small.", "The remaining notes are on the crystal's structure and ground state.", "The crystal lies 36 meV per atom above another structure of this formula, one built by analogy with a form of Sc₃P₂Te, in space group P6_3/mmc."]}, "run_times": {"this_property": ["r²SCAN single point with electric field gradients (6 atoms, 3,456 k-points): 12 s on 16 vCPUs (Intel Xeon).", "r²SCAN single point with electric field gradients (6 atoms, 1,600 k-points): 23 s on 4 vCPUs (Intel Xeon).", "Together these used 4.7 vCPU-minutes."]}}